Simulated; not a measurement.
{"formula": "CuSbSe2", "space_group": "Pnma", "property": "point defect", "of": {"defect": "Cr on Cu's site"}, "method": {"name": "HSE06 supercell at one k-point, with the atoms held where r²SCAN+rVV10 left them after a search in PBEsol, and corrected for its size", "program": "VASP 6.6.1, with our DFT code for the band gap and the permittivities, and pydefect 0.10.1 for the correction", "known_error": "Twelve levels of V to Ni in five semiconductors, none an oxide or halide, lay 0.2 eV too near the valence band on average and up to 0.75."}, "notes": ["Charges from +3 to −1 were calculated, in a supercell of 64 atoms whose images lie 10.2 Å apart. There, at one mean-value k-point, away from Γ, VASP relaxed 27 defect structures with PBEsol, and then, with r²SCAN+rVV10, the best at each charge that the defect held. A relaxation stops, often at its first step in the second functional, once it is predicted to gain under 4 meV more in the first or 8 meV in the second, and that gain is counted. One that runs out of steps may have up to 50 meV left. The size correction (after Kumagai and Oba) uses a static permittivity of 16 to 55 by axis.", "Where Cr has a partly filled d or f shell, its levels are less sure, since its structures and spins come from semilocal functionals, and a hybrid too can misplace such a shell.", "Only the nearest neighbours are listed, so longer bonds may be left out.", "The remaining notes are on the crystal's structure and ground state.", "r²SCAN+rVV10 puts Cu's and Ag's filled d levels too high, so such a compound's gap is typically 0.6 to 1.1 eV too narrow, and can close."], "structure": {"cell": {"a": 6.347, "b": 3.969, "c": 14.923}, "sites": [["Cu", "4c", 0.2462, 0.25, 0.1716], ["Sb", "4c", 0.2749, 0.25, 0.9404], ["Se", "4c", 0.1213, 0.25, 0.3236], ["Se", "4c", 0.3756, 0.25, 0.5972]], "relaxed_in": "r²SCAN+rVV10", "starting_structure": "a calculated one from the Materials Project"}, "values": {"host_band_gap_eV": 1.21, "stable_charges": [1, 0], "transition_levels": [{"charges": "+1/0", "above_valence_band_eV": 0.56, "below_conduction_band_eV": 0.65}]}, "ground_state": {"method": "r²SCAN+rVV10", "program": "our DFT code", "energy_above_hull_meV_per_atom": 0, "magnetic_order": "none"}, "notes_on_the_results": {"notes": ["VASP then ran HSE06 on four of the defect's structures and on the perfect cell, with the atoms held. Those are the states that were stable in r²SCAN or might become so, with any other spin that lay lowest in PBEsol but that neither of the two could hold, and the hybrid hasn't tested any other charge. The valence-band top is the perfect cell's highest level, moved by r²SCAN's step from its k-point to the true top, and the gap of 1.2 eV is HSE06's by our DFT code. These values leave out spin–orbit coupling, which narrows the ground state's gap by 0.04 eV.", "As the Fermi level rises through the gap, the defect's charge goes from +1 to 0. (+1/0) lies 0.56 eV above the valence-band top and 0.65 eV below the conduction-band bottom. No negative state was found to be stable in the gap.", "Counting from the valence-band top, the study from r²SCAN+rVV10's energies, in the same gap, has (+1/0) at 0.65 eV.", "At a charge of +1, with four unpaired electrons and 91% of the atoms' spin on one Cr, it has 4 Se at 2.46 to 2.52 Å, where Cu had 4 Se at 2.40 Å. At a charge of 0, with five unpaired electrons and 88% of the atoms' spin on one Cr, it has 4 Se at 2.52 Å, where Cu had 4 Se at 2.40 Å.", "In HSE06 some of the charge is in a band at a charge of +3 and +2, so those are left out."]}, "run_times": {"this_property": ["Our DFT code, r²SCAN single point, 2 runs (16 atoms): 11 s (24 k-points) and 31 s (112 k-points) on 4 vCPUs (AMD EPYC).", "Our DFT code, r²SCAN single point with band energies, 3 runs (16 atoms, 72 k-points): from 9 s (bands at 32 k-points) to 17 s (bands at 95 k-points) on 16 vCPUs (AMD EPYC), summing to 36 s.", "Our DFT code, r²SCAN single point with band energies, 2 runs (16 atoms): 22 s (72 k-points, bands at 6 k-points) and 24 s (64 k-points, bands at 4 k-points) on 4 vCPUs (AMD EPYC).", "Our DFT code, HSE06 single point with band energies (16 atoms, 64 k-points, bands at 3 k-points): 3.3 min on 32 vCPUs (AMD EPYC).", "Our DFT code, HSE06 single point (16 atoms, 64 k-points): 2.2 min on 32 vCPUs (AMD EPYC).", "Our DFT code, r²SCAN DFPT Γ-point phonons, permittivity and Born charges with their ground state (16 atoms, 72 k-points, 200-point k-mesh for the density and further k-points of its own for the field's response): 6.0 min on 16 vCPUs (AMD EPYC).", "pydefect, finite-size charge corrections, 29 runs: 2 to 5 s each on 4 vCPUs (AMD EPYC), summing to 82 s.", "Its runs, timed or not, include those on the perfect crystal, and the semilocal search for the defect's structures."]}}